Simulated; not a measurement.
{"step": "Ru(CH2CHCHCH2)(PhEt)* + O* → Ru(cyclo[C(CHCH3)CHCHCHCHCH])(CH2CHCHCH2)* + OH*", "covered_by": "O*, 8 in the cell, or 5.0 a nm²", "abbreviations": {"PhEt": "ethylbenzene, C8H10"}, "face": "Ru(0001)", "about": "Part of a network of reactions for the thermal atomic layer deposition of Ru on itself. The slab was cut from the crystal at rev-vdW-DF2's lattice (a = 2.711, c = 4.276 Å), and is 6.4 Å thick, with its lowest 50% of atoms held. In rev-vdW-DF2's tests of this slab with Cl, CO and an adatom, a finer k-mesh than the energies' moved an energy of adsorption by up to 0.01 eV (0.5%), a wider cell (where the site was the same) by 0.01 eV (0.6%), and more held layers by 0.07 eV (3.3%), where the percentages are of those energies' mean size.", "method": "Plane-wave PAW DFT in our DFT code. rev-vdW-DF2 made the structures and vibrations, from starts that learned potentials proposed, and r²SCAN+rVV10, optB88-vdW and RPBE are single points on those structures. optB88-vdW is close kin to rev-vdW-DF2, so their agreement shows little. RPBE has no dispersion, so it binds large fragments too weakly, to the slab and to each other. A star marks what is adsorbed. Energies are electronic, with no zero-point energy unless they say so. PET-MAD ran with D3 dispersion. The slab is Ru100, with its lowest 50 atoms held, in a cell of 1.59 nm² by 25 Å, with a dipole correction. Its k-mesh is 2×2 shifted for structures and 3×3 shifted for energies, which are extrapolated from a Gaussian smearing of 0.2 eV. Each energy had a search for lower electronic states. rev-vdW-DF2's also tested for a magnet, and the other methods have spin only where it found one. In a bond or a structure the slab's atoms are marked (s) and the layer's (l), and z is from the slab's highest atom under the layer alone. Atoms count as bonded within 1.22 times the sum of their covalent radii plus 0.1 Å, and hollows of different stacking aren't told apart. Wavenumbers are with the slab held still, so by the reduced mass the stretch of a bond to one of its atoms is too low, by up to about half where that atom is much the lighter. The layer is held still too, so the stretch of a heavy atom's bond to one of its light atoms can be several times too low. The layer's copies are spectators, and whatever the equation names is added to them. Every structure has that same count, which stay whole on the slab but are arranged anew, and its energy is taken against the layer alone, as its own search arranged it, which needn't be the lowest way. What is added can squeeze the spectators into the rest of a small cell, which can cost more than on a wide face at this coverage. Only a metal atom that is added, bare or in a complex, may bond to spectators, and not if one of its ligands is their like. Any other bond to one counts as another species, and so as another step. Whether such a layer would form, or last at a process's temperature, isn't tested here. Each reactant and product is at its lowest found, in a cell of its own with the whole layer. But Ru(CH2CHCHCH2)(PhEt)* was sought by landing the free molecule, so a lower form may lie behind a barrier. A path may pass through such a form, and the values still count from the given one.", "the_layer_alone_in_rev-vdW-DF2": {"copies_by_their_bonds": {"O to 3 Ru": 8}}, "search": "The learned potential PET-MAD began 18 scans and 40 guesses with the bonds half made, tried tops in 64 further arrangements of the spectators, and refined the lowest. A further search put DFT's top on the clean face among the spectators. Another search began from a low pose of Ru(CH2CHCHCH2)(PhEt)* that DFT had relaxed. DFT tried only the lowest few paths, and a lower one may exist. Moves between sites, of the spectators too, are taken to be faster than the step.", "known_errors": ["Against 15 barriers of small molecules on Ru, Rh, Ir and NiAl, derived from measurements (three are those of functionals that match molecular beams, one of them RPBE), the mean absolute error was 0.41 eV (46% of the mean size) in rev-vdW-DF2, 0.50 (55%) in r²SCAN+rVV10, 0.35 (39%) in optB88-vdW and 0.16 (18%) in RPBE. On average rev-vdW-DF2 put the 7 from the gas 0.56 eV (77%) too low, the 5 splittings on the surface 0.29 eV (31%) too low and the 3 recombinations 0.28 eV (22%) too high. In rev-vdW-DF2, 29 differences between them of over 0.2 eV (0.87 on average) were 58% off, and 86% had the right sign. So rev-vdW-DF2 missed our pass mark (0.2 eV and 25%, with differences under 50% off and 85% right in sign). RPBE met it. Trends between faces are barely tested. No measured case had a halogen, a precursor or a large ligand, or was on Mo or a silicide.", "In all 26 whole reactions that were checked against tabulated enthalpies (of metal halides, carbonyls and RuO₄), all four methods put the way from the gaseous precursor to the film too far uphill, by a mean 1.6 to 1.9 eV a molecule (47% to 57% of the mean size). Their spread doesn't show this error, and how it's shared among the steps is unknown.", "That check is of clean faces. Among spectators only two values were checked, water's binding among O on Ru and CO's barrier to burning among O on Rh (with 0.44 of a layer, against the measured 0.5), and the mean absolute error was 0.18 eV (20% of the mean size) in rev-vdW-DF2, 0.33 (37%) in r²SCAN+rVV10, 0.18 (21%) in optB88-vdW and 0.27 (30%) in RPBE. These are too few for a pass.", "A lower arrangement may exist. A fragment that is no step's reactant has seldom had such a start.", "Of 161 random states and tops on covered faces, a search twice as long from another seed found one lower by over 0.1 eV for 29 (18%), by 1.12 eV at most, and only a higher one for 25. It found one for 1 of the 2 that had none.", "In 14 random cases with no spin in the narrower cells, VASP's r²SCAN+rVV10 gave the saddles' heights over their two ends within 0.008 eV of this program's on average (1.0% of their mean size), and 0.04 eV at worst."], "outcome": "The top is a saddle that was converged on DFT's forces, with a negative curvature along its mode. DFT relaxations from its two sides gave the structures before and after it. Those could stop at 0.05 eV/Å, so either may be a shelf and no true minimum.", "top_above_the_reactants_eV": {"covered": {"rev-vdW-DF2": 1.03, "r²SCAN+rVV10": 1.11, "optB88-vdW": 1.03, "RPBE": 0.97, "range": "0.14 eV, 14% of their mean size (0.08 eV without RPBE)"}, "clean": {"rev-vdW-DF2": 1.74, "r²SCAN+rVV10": 1.83, "optB88-vdW": 1.69, "RPBE": 1.74}}, "rise_of_the_top_from_the_clean_face_eV": {"rev-vdW-DF2": 0.73, "r²SCAN+rVV10": 0.74, "optB88-vdW": 0.8, "RPBE": 1.12, "range": "0.39 eV, 46% of their mean size (0.07 eV without RPBE)", "signs": "agree"}, "rates": {"about": "By transition-state theory, at kT/h over the highest in free energy of the top and the two sides, with no tunnelling, diffusion or count of equivalent paths. Where two fragments meet, a constant is per site, and is to be multiplied by both coverages. The adsorbate's atoms vibrate harmonically on a rigid slab, with imaginary modes and those under 50 cm⁻¹ raised to that, which understates the entropy of what is loosely bound. They leave out the layer's own vibrations and the entropy of its arrangements. The products apart have no energy here, so no rise to them is counted.", "°C": [200, 300, 400], "forward": {"rev-vdW-DF2_zero_point_change_to_the_top_eV": -0.12, "rev-vdW-DF2_prefactor_over_the_top_at_300_°C_per_s": "4.2e+12", "log10_rate_constant_per_s": {"rev-vdW-DF2": [2.9, 4.6, 5.8], "r²SCAN+rVV10": [2.0, 3.9, 5.3], "optB88-vdW": [2.8, 4.6, 5.8], "RPBE": [3.5, 5.2, 6.3], "range": [1.5, 1.3, 1.0], "range_without_RPBE": [0.9, 0.7, 0.5]}}}, "in_rev-vdW-DF2": {"apart": {"Ru(CH2CHCHCH2)(PhEt)*": "Ru to 4 Ru; C to 2 Ru (×2); C to 1 Ru (×2); H to 1 Ru", "O*": "O to 3 Ru"}, "along_the_path": {"before": {"eV_against_the_top_on_the_structures_mesh": -0.95, "parting_C16–H18_Å": 1.11, "forming_H18–O30_Å": 2.71, "bonded": "Ru to 4 Ru; C to 2 Ru (×2); C to 1 Ru (×2); H to 1 Ru; O to 3 Ru"}, "top": {"eV_against_the_top_on_the_structures_mesh": 0.0, "parting_C16–H18_Å": 1.47, "forming_H18–O30_Å": 1.13, "bonded": "Ru to 3 Ru; C to 2 Ru (×2); C to 1 Ru (×2); H to 1 Ru; O to 3 Ru"}, "after": {"eV_against_the_top_on_the_structures_mesh": -0.05, "parting_C16–H18_Å": 1.85, "forming_H18–O30_Å": 1.01, "bonded": "Ru to 4 Ru; C to 2 Ru (×2); C to 1 Ru (×2); H to 1 Ru; O to 3 Ru"}}, "at_the_top": {"bonds_to_the_slab_Å": {"Ru1–Ru(s)": [2.45, 2.73, 3.02], "C2–Ru(s)": [2.18, 2.51], "C24–Ru(s)": [2.34], "C26–Ru(s)": [2.36, 2.43], "H27–Ru(s)": [1.95], "C28–Ru(s)": [2.23], "O30–Ru(s)": [2.06, 2.09, 2.11]}, "own_bonds_Å": {"Ru1–C5": 2.17, "C2–C5": 1.49, "Ru1–C7": 2.12, "C5–C7": 1.43, "Ru1–C9": 2.21, "C7–C9": 1.42, "C12–C16": 1.51, "C16–C19": 1.4, "Ru1–C20": 2.28, "C19–C20": 1.44, "Ru1–C22": 2.11, "C20–C22": 1.43, "C22–C24": 1.45, "C24–C26": 1.44, "C26–H27": 1.15, "C19–C28": 1.47, "C26–C28": 1.45}, "bader_charge_e": -0.73, "bader_charges_e": {"Ru1": 0.44, "C2": -0.19, "C5": -0.09, "C7": -0.08, "C9": -0.11, "C12": 0.03, "C16": -0.14, "C19": 0.01, "C20": -0.11, "C22": -0.08, "C24": -0.1, "C26": -0.17, "C28": -0.13, "O30": -0.97}, "work_function_eV": {"the_layer_alone": 5.69, "with_it": 4.56}, "wavenumbers_cm-1": "765i 60 75 94 106 119 134 143 147 156 178 222 250 256 267 308 325 343 356 360 366 409 426 444 479 519 537 550 569 589 595 662 674 718 740 794 805 838 855 870 883 902 903 916 925 949 959 973 987 999 1056 1073 1088 1100 1107 1120 1162 1184 1193 1199 1244 1259 1303 1307 1324 1348 1363 1377 1393 1399 1416 1442 1447 1462 1523 2421 2556 2881 2921 2978 3014 3015 3023 3027 3032 3039 3044 3072 3079 3094", "to_the_nearest_spectators_Å": ["H25–O(l) 2.33", "H29–O(l) 2.50", "H3–O(l) 2.57"], "structure_Å": "Ru1 0.00 0.00 2.06; C2 -2.89 -0.65 1.92; H3 -3.75 -1.32 2.16; H4 -3.31 0.41 1.93; C5 -1.83 -0.78 2.94; H6 -1.75 -1.78 3.37; C7 -1.30 0.32 3.71; H8 -0.85 0.12 4.69; C9 -1.17 1.58 3.08; H10 -0.62 2.38 3.58; H11 -1.94 1.95 2.39; C12 1.57 -3.64 4.51; H13 0.54 -3.24 4.50; H14 1.50 -4.73 4.43; H15 2.00 -3.41 5.50; C16 2.41 -3.08 3.39; H17 3.23 -3.71 3.04; H18 1.44 -3.18 2.28; C19 2.48 -1.72 3.05; C20 1.52 -0.78 3.57; H21 0.97 -1.10 4.45; C22 1.60 0.62 3.28; H23 1.29 1.35 4.04; C24 2.55 1.07 2.29; H25 2.79 2.14 2.30; C26 3.58 0.17 1.83; H27 4.63 0.65 1.83; C28 3.55 -1.24 2.15; H29 4.52 -1.72 2.33; O30 0.82 -3.16 1.33; Ru(s) 2.08 0.77 0.02; Ru(s) 0.78 -1.58 -0.03; Ru(s) -0.63 0.88 -0.14; Ru(s) -2.01 -1.47 0.11; Ru(s) -3.31 0.77 -0.11; Ru(s) 4.77 0.79 -0.11; Ru(s) 3.43 -1.55 -0.06; Ru(s) -0.60 -3.98 -0.01; Ru(s) 2.04 -3.92 -0.14; O(l) 1.99 3.98 1.13; O(l) 6.21 -3.14 1.17; O(l) -6.04 -0.69 1.17"}}, "notes": ["Some of the clean face's values are from a cell of another width."], "doubts": ["Some of these results are doubtful; see the notes after them."], "notes_on_the_results": {"doubts": ["Ru(CH2CHCHCH2)(PhEt)* has a pose 0.24 eV lower in rev-vdW-DF2 that counts as broken, though its Ru–C distance is only 2.70 Å, so its energy depends on where a bond is taken to end.", "In rev-vdW-DF2 1 of 7 starts of Ru(CH2CHCHCH2)(PhEt)* didn't stay as they were. The lowest of those became Ru(CH2CHCHCH2)* + PhEt*, 0.24 eV below the given state, which may be short-lived.", "Ru(CH2CHCHCH2)(PhEt)* on the clean face is 0.16 eV higher in rev-vdW-DF2 in the lowest pose found with no bond past the usual limit."]}, "run_times": ["a search for a fragment's layers with the learned potential PET-MAD (137 atoms): 3,325 s on 16 vCPUs (AMD EPYC).", "anneals by molecular dynamics, and relaxations with a learned potential, and not DFT (108 atoms): 91 s on one shared H100.", "relaxations with a learned potential, and not DFT (108 atoms): 1 s on one shared H100.", "rev-vdW-DF2 relaxation of a slab in our DFT code, 4 runs (108 atoms): 76 to 169 s each on 16 vCPUs (AMD EPYC).", "rev-vdW-DF2 single point on a slab in our DFT code, with a search for lower electronic states, 4 runs (108 to 138 atoms): 48 to 884 s each on 16 vCPUs (AMD EPYC).", "a search for a fragment's poses with the learned potential PET-MAD (129 atoms): 1,349 s on 16 vCPUs (AMD EPYC).", "a search for a step's saddles with the learned potential PET-MAD, 4 runs (130 to 138 atoms): 553 to 3,776 s each on 16 vCPUs (AMD EPYC, Intel Xeon).", "a search for a fragment's poses among spectators with the learned potential PET-MAD (137 atoms): 1,127 s on 16 vCPUs (AMD EPYC).", "rev-vdW-DF2 search for a saddle and its ends in our DFT code, with the learned potential PET-MAD choosing the steps, 4 runs (138 atoms): 1,212 to 5,585 s each on 16 vCPUs (AMD EPYC, Intel Xeon).", "r²SCAN+rVV10 single point on a slab in our DFT code, with a search for lower electronic states, 2 runs (108 to 138 atoms): 357 to 403 s each on 16 vCPUs (AMD EPYC).", "optB88-vdW single point on a slab in our DFT code, with a search for lower electronic states, 2 runs (108 to 138 atoms): 111 to 144 s each on 16 vCPUs (AMD EPYC).", "RPBE single point on a slab in our DFT code, with a search for lower electronic states, 2 runs (108 to 138 atoms): 74 to 139 s each on 16 vCPUs (AMD EPYC, Intel Xeon).", "rev-vdW-DF2 force constants of an adsorbate by finite differences in our DFT code, 5 runs (138 atoms): 1,337 to 2,845 s each on 16 vCPUs (AMD EPYC, Intel Xeon)."]}